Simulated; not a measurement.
{"material": "amorphous Hf₀.₇Sr₀.₃O₁.₇ on SiGe", "family": "amorphous insulators on silicon, germanium and other cubic channels", "design": {"channel": "SiGe", "host": "Hf", "guest": "Sr", "share": 0.3, "nitrogen": 0}, "what": "one periodic stack of amorphous Hf₀.₇Sr₀.₃O₁.₇ and SiGe(001), with two interfaces", "formula": "Hf30Sr13Ge44O89Si44", "method": "A stack is periodic, with two abrupt interfaces on SiGe(001), and has no native oxide, interlayer, hydrogen or fixed charge. The insulator has just enough extra anions to take the electrons of the faces' cut bonds. The channel is an unstrained, ordered cell of eight atoms, and not a random alloy. The insulator was melted and quenched between the faces by the learned potential PET-MAD, with every mass set to 25 u, under restraints that keep the channel whole, its back bonds free of anions, the anions apart and the film unpolarised. Then r²SCAN relaxed it for up to about eight steps at one k-point, with the channel's inner planes held, and lined up the two sides by the potentials at their atoms. The insulator's edges are medians over 6 cells of the glass alone, which PET-MAD quenched and r²SCAN relaxed. They are from PBE0 with 1/ε∞ of exact exchange, in one snapshot of PET-MAD's zero-point and 300 K vibrations. The channel's edges are HSE06's at r²SCAN's lattice, with the valence edge raised as spin–orbit coupling raises r²SCAN's. The code is our DFT code, but for the channel's lattice and spin–orbit shift and the glass's ε∞, which are VASP's.", "check_against_measurements": {"summary": "This method failed its check, against internal photoemission from one group on 12 channels and photoemission from seven groups on silicon. Between channels, a change in the insulator's conduction edge over the channel's valence edge was 0.68 eV off (root mean square), where 0.5 was allowed and predicting no change gives 0.70. A change of insulator was 0.69 eV off for electrons, against 0.64, and 0.87 for holes, against 0.92. Without silica, both were about twice as far off as predicting no change. Against internal photoemission, the conduction edges of insulators other than silica lay 0.5 eV too low on silicon, on average, and 0.5 eV too high on germanium. Barriers for holes were 0.7 eV too high on average, and Al₂O₃'s and HfO₂'s on silicon 0.9 to 2.3 eV too high. Nine of the alloy channels weren't compared, SiGe among them. The channel's gap, which the barrier for electrons subtracts, is unchecked, as are the density, the permittivity and the bonds.", "properties": {}}, "caveats": ["The potential feels no long-range field, and it sets where the ions near the interface end up, and so the interface's dipole. Melting eight pairs again in r²SCAN moved their mean barriers by up to 0.7 eV, and the standard errors leave that out.", "A stack has a gap if r²SCAN gives it over 0.3 eV at its one k-point. The others are averaged in, and the mean is unsound if they are the majority.", "By our own rule, a cell is partly crystallised if its cations' strongest Bragg peak is over half a perfect crystal's. Glassy ones have 0.15 to 0.4 of it, and some lie between.", "The hybrid's gaps of these glasses can miss those of real films by about 2 eV either way. Silica's is 9.9 eV against a measured 8.9 (Afanas'ev and Stesmans, 2000)."], "this_stack": {"electron_barrier_ev": 1.899, "hole_barrier_ev": 3.289, "r2scan_gap_at_one_k_point_ev": 1.006}, "mean_of_all_stacks": {"electron_barrier_ev": 2.19, "hole_barrier_ev": 2.999, "percent_with_a_gap": 90.0}, "partly_crystallised": false, "strongest_bragg_peak_of_the_cations": 0.208, "mean_atom_of_the_channel_faces": {"bonds_to_insulator_anions": 2.062, "bonds_to_insulator_cations": 0.0, "bonds_along_the_face": 0.0, "share_with_under_four_bonds": 0.0}, "largest_force_left_ev_angstrom": 0.062, "quench_ps": 13.8, "structure_from_learned_potential": {"lattice_angstrom": [[11.106, 0.0, 0.0], [0.0, 11.106, 0.0], [0.0, 0.0, 31.86]], "sites_fractional": [["Si", 0.9704, 0.9443, 0.4479], ["Ge", 0.2564, 0.2599, 0.4342], ["Si", 0.0183, 0.5124, 0.4422], ["Ge", 0.2282, 0.7195, 0.4254], ["Si", 0.5149, 0.9917, 0.4358], ["Ge", 0.7221, 0.2188, 0.4437], ["Si", 0.4763, 0.489, 0.428], ["Ge", 0.7424, 0.7478, 0.4421], ["Si", 0.1112, 0.3752, 0.3935], ["Ge", 0.3739, 0.1079, 0.3945], ["Si", 0.1022, 0.8681, 0.3928], ["Ge", 0.3734, 0.6172, 0.3826], ["Si", 0.6237, 0.3676, 0.3949], ["Ge", 0.8815, 0.1102, 0.4021], ["Si", 0.6227, 0.8658, 0.3913], ["Ge", 0.8746, 0.614, 0.3974], ["Si", 0.9952, 0.2416, 0.3522], ["Ge", 0.2375, 0.9937, 0.3504], ["Si", 0.9919, 0.7408, 0.3491], ["Ge", 0.2368, 0.4895, 0.3458], ["Si", 0.4987, 0.2441, 0.3506], ["Ge", 0.7505, 0.0003, 0.3511], ["Si", 0.5024, 0.7494, 0.3466], ["Ge", 0.7454, 0.4961, 0.3511], ["Si", 0.1223, 0.125, 0.305], ["Ge", 0.3778, 0.375, 0.305], ["Si", 0.1223, 0.625, 0.305], ["Ge", 0.3778, 0.875, 0.305], ["Si", 0.6223, 0.125, 0.305], ["Ge", 0.8778, 0.375, 0.305], ["Si", 0.6223, 0.625, 0.305], ["Ge", 0.8778, 0.875, 0.305], ["Si", 0.0027, 0.0, 0.2614], ["Ge", 0.2472, 0.25, 0.2614], ["Si", 0.0027, 0.5, 0.2614], ["Ge", 0.2472, 0.75, 0.2614], ["Si", 0.5027, 0.0, 0.2614], ["Ge", 0.7472, 0.25, 0.2614], ["Si", 0.5027, 0.5, 0.2614], ["Ge", 0.7472, 0.75, 0.2614], ["Si", 0.1223, 0.375, 0.2179], ["Ge", 0.3778, 0.125, 0.2179], ["Si", 0.1223, 0.875, 0.2179], ["Ge", 0.3778, 0.625, 0.2179], ["Si", 0.6223, 0.375, 0.2179], ["Ge", 0.8778, 0.125, 0.2179], ["Si", 0.6223, 0.875, 0.2179], ["Ge", 0.8778, 0.625, 0.2179], ["Si", 0.0027, 0.25, 0.1743], ["Ge", 0.2472, 0.0, 0.1743], ["Si", 0.0027, 0.75, 0.1743], ["Ge", 0.2472, 0.5, 0.1743], ["Si", 0.5027, 0.25, 0.1743], ["Ge", 0.7472, 0.0, 0.1743], ["Si", 0.5027, 0.75, 0.1743], ["Ge", 0.7472, 0.5, 0.1743], ["Si", 0.1223, 0.125, 0.1307], ["Ge", 0.3778, 0.375, 0.1307], ["Si", 0.1223, 0.625, 0.1307], ["Ge", 0.3778, 0.875, 0.1307], ["Si", 0.6223, 0.125, 0.1307], ["Ge", 0.8778, 0.375, 0.1307], ["Si", 0.6223, 0.625, 0.1307], ["Ge", 0.8778, 0.875, 0.1307], ["Si", 0.9954, 0.0063, 0.0877], ["Ge", 0.2393, 0.255, 0.0832], ["Si", 0.0011, 0.501, 0.0857], ["Ge", 0.2472, 0.7577, 0.0884], ["Si", 0.4947, 0.0066, 0.0864], ["Ge", 0.7526, 0.2488, 0.087], ["Si", 0.5029, 0.5011, 0.0875], ["Ge", 0.7439, 0.758, 0.087], ["Si", 0.0993, 0.3692, 0.0363], ["Ge", 0.3779, 0.1351, 0.0394], ["Si", 0.1264, 0.8917, 0.046], ["Ge", 0.3829, 0.6363, 0.0468], ["Si", 0.6309, 0.382, 0.0447], ["Ge", 0.9001, 0.149, 0.0413], ["Si", 0.6164, 0.8861, 0.0435], ["Ge", 0.8914, 0.6469, 0.0456], ["Si", 0.0423, 0.2733, 0.9658], ["Ge", 0.2205, 0.0356, 0.9955], ["Si", 0.0399, 0.7504, 0.0015], ["Ge", 0.2304, 0.5274, 0.0077], ["Si", 0.5278, 0.2447, 0.0007], ["Ge", 0.7414, 0.0318, 0.0065], ["Si", 0.5219, 0.7375, 0.0007], ["Ge", 0.7488, 0.5369, 0.0048], ["Hf", 0.1304, 0.8663, 0.9105], ["O", 0.2634, 0.9547, 0.6734], ["Hf", 0.9697, 0.8985, 0.7396], ["O", 0.4631, 0.7574, 0.9542], ["Hf", 0.0899, 0.5878, 0.7428], ["O", 0.0075, 0.1753, 0.7745], ["O", 0.8032, 0.6644, 0.8571], ["O", 0.2598, 0.5259, 0.5323], ["O", 0.166, 0.9004, 0.8492], ["O", 0.6293, 0.7202, 0.7022], ["O", 0.3024, 0.7581, 0.4726], ["Hf", 0.062, 0.0547, 0.8262], ["O", 0.759, 0.9674, 0.6364], ["Hf", 0.4579, 0.7455, 0.5054], ["O", 0.1299, 0.9678, 0.7717], ["O", 0.4892, 0.6144, 0.5535], ["O", 0.8595, 0.676, 0.5588], ["O", 0.388, 0.9343, 0.8124], ["Hf", 0.3462, 0.0797, 0.6374], ["O", 0.2453, 0.7116, 0.906], ["O", 0.12, 0.6348, 0.9824], ["Hf", 0.2621, 0.7815, 0.689], ["O", 0.4637, 0.3188, 0.5453], ["O", 0.9617, 0.4598, 0.618], ["Sr", 0.8134, 0.7473, 0.9297], ["O", 0.4698, 0.1986, 0.6561], ["Hf", 0.6737, 0.2269, 0.8288], ["O", 0.4919, 0.3116, 0.9581], ["O", 0.7238, 0.5061, 0.7151], ["O", 0.9196, 0.2175, 0.9447], ["O", 0.7346, 0.3883, 0.8567], ["O", 0.1343, 0.6741, 0.59], ["O", 0.9394, 0.8042, 0.6348], ["O", 0.2325, 0.5942, 0.6998], ["O", 0.0928, 0.3831, 0.9354], ["O", 0.1455, 0.6891, 0.801], ["O", 0.692, 0.4776, 0.5633], ["O", 0.2483, 0.2736, 0.4897], ["O", 0.7364, 0.2422, 0.4972], ["Hf", 0.3614, 0.4077, 0.5059], ["O", 0.5993, 0.1052, 0.4512], ["O", 0.8027, 0.6138, 0.6455], ["O", 0.2211, 0.4532, 0.6177], ["O", 0.3481, 0.7956, 0.7421], ["Sr", 0.7174, 0.3342, 0.9341], ["O", 0.7654, 0.2621, 0.775], ["O", 0.68, 0.8063, 0.7868], ["O", 0.7636, 0.9182, 0.8792], ["O", 0.2461, 0.9499, 0.9496], ["Sr", 0.5245, 0.9286, 0.745], ["O", 0.9844, 0.0361, 0.7008], ["O", 0.1011, 0.7768, 0.7203], ["O", 0.9645, 0.4529, 0.4827], ["Hf", 0.6768, 0.6597, 0.5557], ["O", 0.8206, 0.0051, 0.7579], ["O", 0.2809, 0.4911, 0.8793], ["O", 0.3816, 0.3768, 0.4393], ["O", 0.1182, 0.6202, 0.4524], ["Hf", 0.1244, 0.5476, 0.9054], ["O", 0.4025, 0.1314, 0.7547], ["O", 0.3636, 0.7214, 0.6381], ["Sr", 0.1912, 0.1487, 0.729], ["O", 0.4562, 0.4899, 0.6247], ["Sr", 0.9842, 0.0281, 0.6236], ["Hf", 0.3081, 0.6019, 0.5857], ["Hf", 0.4715, 0.8396, 0.6011], ["Hf", 0.2426, 0.8444, 0.7934], ["O", 0.8449, 0.7854, 0.7163], ["O", 0.7037, 0.1636, 0.8905], ["O", 0.8044, 0.5223, 0.9533], ["Hf", 0.6713, 0.5517, 0.8473], ["O", 0.34, 0.7793, 0.5559], ["O", 0.1503, 0.4499, 0.7738], ["Sr", 0.5561, 0.2865, 0.7303], ["Sr", 0.1288, 0.7685, 0.5188], ["O", 0.851, 0.8615, 0.4581], ["O", 0.4818, 0.9207, 0.4785], ["O", 0.5263, 0.5825, 0.8813], ["O", 0.1526, 0.1725, 0.9696], ["O", 0.6238, 0.5636, 0.79], ["O", 0.9113, 0.606, 0.7785], ["O", 0.6493, 0.2012, 0.5933], ["Hf", 0.7677, 0.7952, 0.6575], ["Hf", 0.8551, 0.0663, 0.9045], ["O", 0.1882, 0.159, 0.632], ["O", 0.2109, 0.3296, 0.6892], ["Sr", 0.9584, 0.3718, 0.805], ["Hf", 0.5932, 0.5623, 0.6693], ["Hf", 0.8494, 0.4447, 0.671], ["O", 0.9792, 0.5238, 0.702], ["O", 0.4684, 0.5496, 0.4752], ["Hf", 0.5777, 0.3714, 0.5922], ["O", 0.0035, 0.8341, 0.962], ["O", 0.5145, 0.9544, 0.654], ["Hf", 0.9752, 0.6863, 0.8327], ["O", 0.5778, 0.8344, 0.5504], ["O", 0.6266, 0.14, 0.9856], ["Sr", 0.5591, 0.1002, 0.529], ["O", 0.3108, 0.5057, 0.9592], ["O", 0.508, 0.2855, 0.814], ["O", 0.0289, 0.0172, 0.8945], ["O", 0.0227, 0.7155, 0.8944], ["Hf", 0.7382, 0.6604, 0.7519], ["O", 0.6712, 0.4039, 0.6477], ["O", 0.9385, 0.2826, 0.6823], ["O", 0.6218, 0.7201, 0.6188], ["Hf", 0.868, 0.1641, 0.7308], ["Hf", 0.3158, 0.4569, 0.6725], ["Sr", 0.3429, 0.4637, 0.8062], ["O", 0.4697, 0.4822, 0.7072], ["Hf", 0.7634, 0.9399, 0.8157], ["Hf", 0.3935, 0.1158, 0.8189], ["O", 0.0499, 0.9558, 0.4888], ["Hf", 0.0867, 0.3165, 0.6337], ["O", 0.6397, 0.6544, 0.9906], ["O", 0.4094, 0.0105, 0.5848], ["O", 0.9404, 0.8612, 0.8076], ["Sr", 0.3093, 0.2804, 0.9174], ["Sr", 0.5583, 0.0065, 0.9116], ["O", 0.4235, 0.1337, 0.8804], ["Hf", 0.9633, 0.6443, 0.6071], ["O", 0.0281, 0.5158, 0.8561], ["O", 0.7744, 0.9746, 0.9555], ["O", 0.661, 0.704, 0.4901], ["O", 0.7045, 0.1552, 0.6973], ["Hf", 0.6331, 0.0971, 0.645], ["O", 0.213, 0.1558, 0.8275], ["O", 0.9894, 0.2288, 0.5935], ["O", 0.8797, 0.1008, 0.84], ["Hf", 0.3888, 0.6191, 0.9187], ["O", 0.6175, 0.0549, 0.8145], ["Sr", 0.8804, 0.348, 0.5407]]}, "structure_after_r2scan": {"lattice_angstrom": [[11.106, 0.0, 0.0], [0.0, 11.106, 0.0], [0.0, 0.0, 31.86]], "sites_fractional": [["Si", 0.976, 0.9437, 0.4454], ["Ge", 0.2626, 0.262, 0.4334], ["Si", 0.0232, 0.5132, 0.44], ["Ge", 0.2338, 0.7193, 0.4246], ["Si", 0.5186, 0.9931, 0.4342], ["Ge", 0.7254, 0.2195, 0.4417], ["Si", 0.4805, 0.4888, 0.427], ["Ge", 0.7479, 0.7509, 0.4401], ["Si", 0.1163, 0.3737, 0.3932], ["Ge", 0.3741, 0.1081, 0.3944], ["Si", 0.1073, 0.8658, 0.3921], ["Ge", 0.3774, 0.6179, 0.3823], ["Si", 0.6274, 0.3684, 0.3944], ["Ge", 0.8842, 0.1113, 0.4017], ["Si", 0.6249, 0.8649, 0.3906], ["Ge", 0.8771, 0.6153, 0.3969], ["Si", 0.9964, 0.2426, 0.3515], ["Ge", 0.2385, 0.9936, 0.3497], ["Si", 0.9934, 0.7415, 0.3484], ["Ge", 0.239, 0.49, 0.3457], ["Si", 0.4992, 0.2451, 0.3505], ["Ge", 0.7521, 0.0004, 0.3506], ["Si", 0.5035, 0.7508, 0.3459], ["Ge", 0.7472, 0.4972, 0.3502], ["Si", 0.1223, 0.125, 0.305], ["Ge", 0.3778, 0.375, 0.305], ["Si", 0.1223, 0.625, 0.305], ["Ge", 0.3778, 0.875, 0.305], ["Si", 0.6223, 0.125, 0.305], ["Ge", 0.8778, 0.375, 0.305], ["Si", 0.6223, 0.625, 0.305], ["Ge", 0.8778, 0.875, 0.305], ["Si", 0.0027, 0.0, 0.2614], ["Ge", 0.2472, 0.25, 0.2614], ["Si", 0.0027, 0.5, 0.2614], ["Ge", 0.2472, 0.75, 0.2614], ["Si", 0.5027, 0.0, 0.2614], ["Ge", 0.7472, 0.25, 0.2614], ["Si", 0.5027, 0.5, 0.2614], ["Ge", 0.7472, 0.75, 0.2614], ["Si", 0.1223, 0.375, 0.2179], ["Ge", 0.3778, 0.125, 0.2179], ["Si", 0.1223, 0.875, 0.2179], ["Ge", 0.3778, 0.625, 0.2179], ["Si", 0.6223, 0.375, 0.2179], ["Ge", 0.8778, 0.125, 0.2179], ["Si", 0.6223, 0.875, 0.2179], ["Ge", 0.8778, 0.625, 0.2179], ["Si", 0.0027, 0.25, 0.1743], ["Ge", 0.2472, 0.0, 0.1743], ["Si", 0.0027, 0.75, 0.1743], ["Ge", 0.2472, 0.5, 0.1743], ["Si", 0.5027, 0.25, 0.1743], ["Ge", 0.7472, 0.0, 0.1743], ["Si", 0.5027, 0.75, 0.1743], ["Ge", 0.7472, 0.5, 0.1743], ["Si", 0.1223, 0.125, 0.1307], ["Ge", 0.3778, 0.375, 0.1307], ["Si", 0.1223, 0.625, 0.1307], ["Ge", 0.3778, 0.875, 0.1307], ["Si", 0.6223, 0.125, 0.1307], ["Ge", 0.8778, 0.375, 0.1307], ["Si", 0.6223, 0.625, 0.1307], ["Ge", 0.8778, 0.875, 0.1307], ["Si", 0.9951, 0.0063, 0.0878], ["Ge", 0.2394, 0.2544, 0.0831], ["Si", 0.0018, 0.5003, 0.085], ["Ge", 0.2498, 0.7572, 0.0881], ["Si", 0.4963, 0.0052, 0.0864], ["Ge", 0.7527, 0.2482, 0.0874], ["Si", 0.5034, 0.5013, 0.0873], ["Ge", 0.7451, 0.7567, 0.0871], ["Si", 0.1023, 0.3685, 0.0347], ["Ge", 0.3821, 0.1367, 0.0397], ["Si", 0.1288, 0.8928, 0.0463], ["Ge", 0.3875, 0.6382, 0.0455], ["Si", 0.6335, 0.3826, 0.0446], ["Ge", 0.9041, 0.1523, 0.0414], ["Si", 0.6204, 0.8863, 0.0431], ["Ge", 0.8941, 0.6485, 0.0447], ["Si", 0.0535, 0.275, 0.9646], ["Ge", 0.2275, 0.0356, 0.9958], ["Si", 0.0461, 0.7518, 0.0015], ["Ge", 0.2361, 0.527, 0.0074], ["Si", 0.5335, 0.2447, 0.0005], ["Ge", 0.7486, 0.0318, 0.0075], ["Si", 0.5285, 0.7391, 0.9999], ["Ge", 0.7526, 0.5364, 0.0041], ["Hf", 0.1419, 0.864, 0.9106], ["O", 0.2833, 0.954, 0.6747], ["Hf", 0.9832, 0.8915, 0.7393], ["O", 0.4726, 0.7609, 0.9529], ["Hf", 0.111, 0.5838, 0.7422], ["O", 0.0219, 0.1692, 0.7739], ["O", 0.8149, 0.6655, 0.8576], ["O", 0.2735, 0.5262, 0.5315], ["O", 0.1816, 0.8953, 0.8492], ["O", 0.6393, 0.7179, 0.7014], ["O", 0.3108, 0.7566, 0.4716], ["Hf", 0.073, 0.048, 0.8254], ["O", 0.77, 0.9673, 0.6364], ["Hf", 0.4666, 0.7462, 0.5042], ["O", 0.1452, 0.9583, 0.7703], ["O", 0.5009, 0.6164, 0.5532], ["O", 0.8707, 0.6631, 0.5584], ["O", 0.4078, 0.9308, 0.8111], ["Hf", 0.3588, 0.0782, 0.6363], ["O", 0.2589, 0.7113, 0.9051], ["O", 0.1268, 0.6365, 0.9829], ["Hf", 0.2728, 0.7792, 0.6876], ["O", 0.4762, 0.3184, 0.5451], ["O", 0.9872, 0.4641, 0.625], ["Sr", 0.8224, 0.7465, 0.9304], ["O", 0.4821, 0.2027, 0.6517], ["Hf", 0.6968, 0.2243, 0.829], ["O", 0.4992, 0.307, 0.9567], ["O", 0.7328, 0.5041, 0.7161], ["O", 0.9314, 0.2171, 0.9434], ["O", 0.7521, 0.3864, 0.8563], ["O", 0.1479, 0.6705, 0.5901], ["O", 0.9484, 0.807, 0.631], ["O", 0.2389, 0.5887, 0.6947], ["O", 0.1032, 0.3816, 0.9325], ["O", 0.1512, 0.6926, 0.7975], ["O", 0.6991, 0.4737, 0.5625], ["O", 0.2561, 0.2735, 0.4891], ["O", 0.7437, 0.2377, 0.4954], ["Hf", 0.3715, 0.4049, 0.5055], ["O", 0.6018, 0.1075, 0.4491], ["O", 0.8285, 0.6125, 0.6497], ["O", 0.2401, 0.4453, 0.6162], ["O", 0.3559, 0.788, 0.7413], ["Sr", 0.7262, 0.3308, 0.9348], ["O", 0.784, 0.2605, 0.7737], ["O", 0.6916, 0.8059, 0.7865], ["O", 0.7751, 0.9166, 0.8792], ["O", 0.2551, 0.95, 0.9498], ["Sr", 0.5368, 0.925, 0.7433], ["O", 0.9981, 0.028, 0.7004], ["O", 0.107, 0.769, 0.7146], ["O", 0.9684, 0.454, 0.4805], ["Hf", 0.6868, 0.6562, 0.554], ["O", 0.8334, 0.0001, 0.7571], ["O", 0.296, 0.4926, 0.8775], ["O", 0.3874, 0.3765, 0.4384], ["O", 0.1234, 0.6204, 0.451], ["Hf", 0.1382, 0.5459, 0.9031], ["O", 0.422, 0.1296, 0.7536], ["O", 0.3781, 0.7218, 0.6371], ["Sr", 0.2082, 0.1434, 0.7305], ["O", 0.4716, 0.4872, 0.6249], ["Sr", 0.9907, 0.0328, 0.6228], ["Hf", 0.3216, 0.5986, 0.5856], ["Hf", 0.4846, 0.8381, 0.6], ["Hf", 0.2593, 0.8423, 0.7945], ["O", 0.8544, 0.7838, 0.7157], ["O", 0.7147, 0.1614, 0.8909], ["O", 0.8075, 0.5207, 0.9524], ["Hf", 0.6865, 0.5491, 0.8489], ["O", 0.3515, 0.7786, 0.5548], ["O", 0.1912, 0.4574, 0.7729], ["Sr", 0.5762, 0.2874, 0.7326], ["Sr", 0.1402, 0.7681, 0.5186], ["O", 0.852, 0.8677, 0.4555], ["O", 0.4896, 0.9208, 0.4773], ["O", 0.5387, 0.5769, 0.8818], ["O", 0.1629, 0.1725, 0.9681], ["O", 0.6335, 0.5624, 0.7919], ["O", 0.9175, 0.6164, 0.7786], ["O", 0.6657, 0.1979, 0.5921], ["Hf", 0.7806, 0.7936, 0.6569], ["Hf", 0.8659, 0.0652, 0.9048], ["O", 0.1983, 0.1501, 0.6294], ["O", 0.223, 0.3202, 0.6875], ["Sr", 0.9789, 0.3756, 0.7984], ["Hf", 0.6063, 0.5578, 0.67], ["Hf", 0.8662, 0.4402, 0.6741], ["O", 0.9866, 0.4809, 0.7177], ["O", 0.4765, 0.5482, 0.4743], ["Hf", 0.5893, 0.3658, 0.593], ["O", 0.0118, 0.8333, 0.9609], ["O", 0.5278, 0.9556, 0.6524], ["Hf", 0.9865, 0.6876, 0.8324], ["O", 0.5903, 0.8351, 0.5494], ["O", 0.633, 0.1396, 0.986], ["Sr", 0.5731, 0.0968, 0.5282], ["O", 0.3129, 0.5052, 0.9576], ["O", 0.5295, 0.2827, 0.8137], ["O", 0.039, 0.0123, 0.8924], ["O", 0.0354, 0.7127, 0.8941], ["Hf", 0.7476, 0.66, 0.7523], ["O", 0.6901, 0.403, 0.6474], ["O", 0.9476, 0.2687, 0.6784], ["O", 0.6418, 0.716, 0.6175], ["Hf", 0.8817, 0.1564, 0.7299], ["Hf", 0.3292, 0.448, 0.6721], ["Sr", 0.3839, 0.4737, 0.8065], ["O", 0.481, 0.4788, 0.7076], ["Hf", 0.7748, 0.9389, 0.8159], ["Hf", 0.4144, 0.1124, 0.8182], ["O", 0.0547, 0.9493, 0.4868], ["Hf", 0.101, 0.3117, 0.632], ["O", 0.6426, 0.6517, 0.9889], ["O", 0.4187, 0.0069, 0.5838], ["O", 0.956, 0.8675, 0.8085], ["Sr", 0.3195, 0.2785, 0.9159], ["Sr", 0.5673, 0.006, 0.9156], ["O", 0.4366, 0.1302, 0.8797], ["Hf", 0.9758, 0.6435, 0.607], ["O", 0.0433, 0.5167, 0.8527], ["O", 0.7834, 0.9768, 0.9558], ["O", 0.6692, 0.7033, 0.4883], ["O", 0.7152, 0.1512, 0.6977], ["Hf", 0.6458, 0.0973, 0.6447], ["O", 0.2294, 0.1424, 0.8244], ["O", 0.0042, 0.2348, 0.5896], ["O", 0.8872, 0.1014, 0.8396], ["Hf", 0.4003, 0.6167, 0.9193], ["O", 0.6318, 0.0552, 0.8133], ["Sr", 0.8857, 0.3473, 0.5377]]}, "definitions": "The barrier for holes is the channel's valence edge less the insulator's, and that for electrons is the insulator's conduction edge less the channel's. By our own rule, the glass's valence edge passes over one filled level for every 20 anions, which in oxides usually puts it 0.2 to 0.7 eV under the highest, and with nitrogen can put it further. Its conduction edge passes over up to as many empty levels that are spread over fewer than ten atoms.", "run_times": ["r²SCAN and HSE06 on the channel's crystal in our DFT code (8 atoms): 40 s on 16 vCPUs (AMD EPYC).", "melt, quench and vibrations of the glass with PET-MAD, 6 runs (100 atoms): 2,120 to 2,501 s each on 4 vCPUs (AMD EPYC).", "r²SCAN relaxation of the glass in our DFT code, 6 runs (100 atoms): 233 to 700 s each on 16 vCPUs (AMD EPYC, Intel Xeon).", "levels of the glass in our DFT code, once with HSE06 and twice with dielectric-dependent PBE0, 6 runs (100 atoms): 541 to 2,048 s each on 16 vCPUs (AMD EPYC, Intel Xeon).", "melt and quench of the insulator on the channel with PET-MAD, 10 runs (220 atoms): 508 to 1,295 s each on 16 vCPUs (AMD EPYC, Intel Xeon).", "r²SCAN relaxation of the stack in our DFT code, 10 runs (220 atoms): 274 to 540 s each on 16 vCPUs (AMD EPYC, Intel Xeon)."]}